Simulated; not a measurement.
{"formula": "Rb2Mg(SeO4)2·6H2O", "space_group": "P2_1/c", "property": "relaxed structure and formation energy", "method": {"name": "r²SCAN", "program": "dft", "known_error": "On oxides and halides in our tests, it missed measured formation enthalpies by 0.07 eV per atom and volumes by 1% on average. Its competing phases and elements may have used any of our builds. Put on one zero, their energies agreed within 0.13 meV per atom in nine of ten, but about one magnetic run in fifty ended in another state."}, "notes": ["A learned potential took the relaxation's first steps, and DFT finished it. No distortion of lower symmetry was looked for, except any that an order of spins or orbitals brings, so the crystal may be unstable against one.", "The hull is built from a list of measured and predicted phases of these elements, in the same method. Most of those were relaxed by a learned potential and then loosely by DFT, which in a few left the potential's cell as it was.", "The formation energy leaves out zero-point energy, which matters with so much hydrogen.", "A label such as H1 counts that element's sites, in the structure's order.", "Our list of phases has no other structure of this formula, so none was compared.", "The gap in r²SCAN is typically 20 to 30% too narrow, by our tests."], "structure": {"cell": {"a": 6.347, "b": 12.575, "c": 9.351, "beta": 104.96}, "sites": [["Rb", "4e", 0.3382, 0.1559, 0.6321], ["Mg", "2a", 0, 0, 0], ["H", "4e", -0.0057, 0.184, 0.8534], ["H", "4e", 0.0738, 0.5949, 0.7664], ["H", "4e", 0.0926, 0.1256, 0.24], ["H", "4e", 0.3152, 0.0885, 0.209], ["H", "4e", 0.3295, 0.6383, 0.5259], ["H", "4e", 0.3375, 0.5574, 0.401], ["Se", "4e", 0.2722, 0.6374, 0.0956], ["O", "4e", 0.0195, 0.109, 0.8336], ["O", "4e", 0.0407, 0.6801, 0.1258], ["O", "4e", 0.1631, 0.1079, 0.1615], ["O", "4e", 0.2258, 0.5677, 0.9423], ["O", "4e", 0.2889, 0.5655, 0.4919], ["O", "4e", 0.403, 0.5607, 0.2335], ["O", "4e", 0.4312, 0.7396, 0.0868]], "relaxed_in": "r²SCAN", "before_relaxation": {"source": "a calculated one from the Materials Project", "space_group": "P2_1/c", "cell": {"a": 6.397, "b": 12.846, "c": 9.462, "beta": 105.08}, "sites": [["Rb", "4e", 0.3416, 0.1541, 0.6316], ["Mg", "2a", 0, 0, 0], ["H", "4e", 0.0042, 0.181, 0.8603], ["H", "4e", 0.0667, 0.5958, 0.7642], ["H", "4e", 0.0894, 0.1287, 0.2324], ["H", "4e", 0.3158, 0.0901, 0.2058], ["H", "4e", 0.3326, 0.6392, 0.5312], ["H", "4e", 0.3459, 0.5561, 0.4102], ["Se", "4e", 0.268, 0.6401, 0.0962], ["O", "4e", 0.0274, 0.1071, 0.8366], ["O", "4e", 0.0351, 0.6828, 0.1282], ["O", "4e", 0.1638, 0.1088, 0.1562], ["O", "4e", 0.2193, 0.5726, 0.9399], ["O", "4e", 0.2941, 0.5661, 0.4994], ["O", "4e", 0.4014, 0.5623, 0.2331], ["O", "4e", 0.4295, 0.7417, 0.0879]]}}, "values": {"formation_energy_eV_per_atom": -1.282, "energy_above_hull_meV_per_atom": 0, "cohesive_energy_eV_per_atom": 3.74, "band_gap_eV": 4.94, "gap_is_direct": true, "least_direct_gap_eV": 4.94, "density_g_per_cm3": 2.71, "volume_Å3_per_atom": 11.63, "magnetic_order": "none", "dimensions_of_bonding": 3, "is_polar": false, "nearest_neighbours_Å": {"H–O": 0.98, "Se–O": 1.64, "Mg–O": 2.03, "Rb–O": 2.88}, "neighbours": {"Rb": "8 O at 2.88 to 3.30 Å [1 more O at 3.64 Å]", "Mg": "6 O (2 at 2.03, 2 at 2.09 and 2 at 2.10 Å) [MgO₆ octahedron]", "H1, H2, H5 and H6": "1 O at 0.98 Å, facing 1 O at 1.71 to 1.74 Å (O–H···O 172 to 177°)", "H3 and H4": "1 O at 0.98 Å, facing 1 O at 1.76 to 1.82 Å (O–H···O 171°)", "Se": "4 O (1 at 1.64, 2 at 1.65 and 1 at 1.66 Å) [SeO₄ tetrahedron]", "O1 and O3": "2 H at 0.98 Å (105 to 108° apart), 1 Mg at 2.09 to 2.10 Å and 1 Rb at 3.15 to 3.21 Å", "O2 and O6": "1 Se at 1.65 to 1.66 Å and 1 Rb at 2.88 to 2.95 Å", "O4 and O7": "1 Se at 1.64 to 1.65 Å and 2 Rb at 2.96 to 3.30 Å", "O5": "2 H at 0.98 Å (105° apart) and 1 Mg at 2.03 Å"}, "shortest_distances_of_other_pairs_Å": {"Rb–Se": 3.66}, "lowest_mixture_of_other_formulas": [{"formula": "MgSeO4·5H2O", "space_group": "P-1", "share_of_atoms": 0.677, "formation_energy_eV_per_atom": -1.21, "structure_is_by_analogy": true}, {"formula": "Rb2SeO4", "space_group": "Pnma", "share_of_atoms": 0.226, "formation_energy_eV_per_atom": -1.547, "structure_is_from": "the Materials Project"}, {"formula": "H2O", "space_group": "Cmc2_1", "share_of_atoms": 0.097, "formation_energy_eV_per_atom": -1.045, "structure_is_from": "the Materials Project"}], "energy_above_that_mixture_meV_per_atom": -12}, "measured": ["Measured at an unlisted temperature: a = 6.339 Å, b = 12.658 Å, c = 9.401 Å and β = 105.25° (Euler et al., Zeitschrift für Kristallographie - New Crystal Structures 218, 265, 2003; COD 8100421). The relaxed volume is 0.9% smaller. In the measured cell, the relaxed fractional coordinates put every atom but H within 0.07 Å of its measured place, and every H within 0.32 Å. A measured place of H is often rough, above all where it was found with X-rays, which hardly see H and put it too near the atom that it is bonded to."], "notes_on_the_results": {"notes": ["The formation energy is relative to bcc Rb, hcp Mg, H₂ molecules, trigonal Se and O₂ molecules.", "The relaxed crystal is itself among the listed phases, one from the Materials Project, and the Materials Project or the COD lists a sample in its space group.", "No moments survive from a start with parallel spins.", "The band gap is direct, at Γ. The valence bands are as high at the zone-boundary point k = (0.5, 0, −0.5), to within 0.01 eV. Here k is in the reciprocal axes of the conventional cell."]}, "run_times": {"relaxation_and_ground_state": ["The learned potential PET-MAD, first guess at the structure, which DFT may not use (62 atoms): 23 s on 4 vCPUs (AMD EPYC).", "r²SCAN single point, 2 runs (62 atoms): 19 s (12 k-points, spin-polarised) and 26 s (63 k-points) on 16 vCPUs (Intel Xeon).", "r²SCAN relaxation (62 atoms, 12 k-points, 6 steps): 16 s on 16 vCPUs (Intel Xeon).", "r²SCAN single point with band energies, 2 runs (62 atoms, 12 k-points): 29 s (bands at 27 k-points) and 36 s (bands at 69 k-points) on 16 vCPUs (Intel Xeon).", "Together these used 35 vCPU-minutes."]}}